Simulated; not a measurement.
{"formula": "MnPd8As2", "space_group": "Cm", "property": "relaxed structure and formation energy", "method": {"name": "r²SCAN", "program": "dft", "known_error": "On magnetic metals in our tests, it missed measured formation enthalpies by 0.08 eV per atom and volumes by 2% on average. Its competing phases and elements may have used any of our builds. Put on one zero, their energies agreed within 0.13 meV per atom in nine of ten, but about one magnetic run in fifty ended in another state."}, "notes": ["A learned potential took the relaxation's first steps, and DFT finished it. No distortion of lower symmetry was looked for, except any that an order of spins or orbitals brings, so the crystal may be unstable against one.", "The hull is built from a list of measured and predicted phases of these elements, in the same method. Most of those were relaxed by a learned potential and then loosely by DFT, which in a few left the potential's cell as it was.", "In our tests the cohesive energies of 22 transition metals missed by 0.4 eV per atom on average, and a compound carries its elements' errors in proportion.", "The states at the Fermi level are averaged over about 0.1 eV.", "A label such as Pd1 counts that element's sites, in the structure's order.", "Our list of phases has no other structure of this formula, so none was compared.", "r²SCAN can give a metal moments that are too large, or that the real one lacks, and can choose the wrong order."], "caution": "Some of these results are doubtful; see the notes after them.", "structure": {"cell": {"a": 6.852, "b": 12.757, "c": 4.829, "beta": 126.29}, "sites": [["Mn", "2a", 0, 0, 0], ["Pd", "2a", 0.3792, 0, 0.6906], ["Pd", "2a", 0.5879, 0, 0.3799], ["Pd", "4b", 0.2519, 0.3098, 0.7739], ["Pd", "4b", 0.2655, 0.1723, 0.247], ["Pd", "4b", 0.4777, 0.3833, 0.478], ["As", "4b", 0.0356, 0.3402, 0.047]], "relaxed_in": "r²SCAN", "before_relaxation": {"source": "a calculated one from the Alexandria database", "space_group": "Cm", "cell": {"a": 6.947, "b": 12.863, "c": 4.833, "beta": 126.39}, "sites": [["Mn", "2a", 0, 0, 0], ["Pd", "2a", 0.3741, 0, 0.6876], ["Pd", "2a", 0.5887, 0, 0.3843], ["Pd", "4b", 0.2514, 0.3096, 0.7719], ["Pd", "4b", 0.2632, 0.1721, 0.2458], ["Pd", "4b", 0.4764, 0.3838, 0.4779], ["As", "4b", 0.0342, 0.3401, 0.0453]]}}, "values": {"formation_energy_eV_per_atom": -0.352, "energy_above_hull_meV_per_atom": 66, "cohesive_energy_eV_per_atom": 4.15, "band_gap_eV": 0.0, "states_at_fermi_level_per_eV_per_atom": 0.39, "unenhanced_sommerfeld_coefficient_mJ_per_K2_per_mol_of_atoms": 0.92, "density_g_per_cm3": 10.31, "volume_Å3_per_atom": 15.46, "magnetic_order": "antiferromagnetic", "kind_of_order_is_decided_in_this_method": false, "net_moment_μB_per_formula_unit": 0.0, "dimensions_of_bonding": 3, "is_polar": true, "nearest_neighbours_Å": {"Pd–As": 2.47, "Mn–Pd": 2.63}, "neighbours": {"Mn": "11 Pd (10 at 2.63 to 2.85 and 1 at 3.29 Å)", "Pd1": "2 As at 2.47 Å, 6 Pd (1 at 2.61, 3 at 2.74 and 2 at 2.84 Å) and 1 Mn at 2.76 Å", "Pd2": "2 As at 2.49 Å, 8 Pd at 2.61 to 2.91 Å and 2 Mn at 2.63 and 3.29 Å", "Pd3": "3 As (1 at 2.48, 1 at 2.53 and 1 at 2.92 Å), 8 Pd at 2.76 to 3.14 Å and 1 Mn at 2.79 Å", "Pd4": "3 As (1 at 2.49, 1 at 2.55 and 1 at 3.15 Å), 1 Mn at 2.65 Å and 9 Pd at 2.76 to 3.14 Å", "Pd5": "2 As at 2.52 and 3.17 Å, 9 Pd at 2.74 to 3.08 Å and 2 Mn at 2.83 and 2.85 Å [1 more As at 3.69 Å]", "As": "10 Pd (7 at 2.47 to 2.55 and 3 at 2.92 to 3.17 Å)"}, "lowest_mixture_of_other_formulas": [{"formula": "MnPd5As", "space_group": "P4/mmm", "share_of_atoms": 0.636, "formation_energy_eV_per_atom": -0.448, "structure_is_from": "OQMD"}, {"formula": "Pd3As", "space_group": "I-4", "share_of_atoms": 0.364, "formation_energy_eV_per_atom": -0.368, "structure_is_from": "the Materials Project"}], "energy_above_that_mixture_meV_per_atom": 66}, "notes_on_the_results": {"notes": ["Through their 2 As, Pd1 and Pd2 each share an edge with 1 Pd, and corners with 16 Pd (Pd–As–Pd 57 to 154°). Through their 3 As, Pd3 and Pd4 each share edges with 3 Pd, and corners with 21 Pd (Pd–As–Pd 54 to 169°). Through its 2 As, Pd5 shares corners with 18 Pd (Pd–As–Pd 54 to 157°). That count leaves out Mn.", "The formation energy is relative to antiferromagnetic δ-Mn (lower in r²SCAN than its usual form), fcc Pd (ferromagnetic in r²SCAN, unlike the real metal; the moments lower that metal by about 10 meV per Pd atom) and black As (not its usual form).", "The magnetic order is undecided, since the lowest states are too close to rank with confidence."]}, "run_times": {"relaxation_and_ground_state": ["The learned potential PET-OMat, first guess at the structure, which DFT may not use (11 atoms): 10 s on 4 vCPUs (AMD EPYC).", "r²SCAN single point (11 atoms, 63 k-points, spin-polarised): 38 s on 4 vCPUs (Intel Xeon).", "r²SCAN single point, 10 runs (spin-polarised): from 26 s (11 atoms, 280 k-points, light settings) to 4.6 min (22 atoms, 240 k-points) on 16 vCPUs, summing to 13 min.", "r²SCAN relaxation (11 atoms, 216 k-points, spin-polarised, 6 steps): 37 s on 16 vCPUs (AMD EPYC).", "r²SCAN single point with band energies, 2 runs (22 atoms, 240 k-points, spin-polarised): 6.2 min (bands at 213 k-points) and 7.4 min (bands at 214 k-points) on 16 vCPUs (Intel Xeon).", "Together these used 7.4 vCPU-hours."]}}